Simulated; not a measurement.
{"formula": "Sr3Pd7Ag2", "space_group": "R-3m", "property": "Bader charges", "method": {"name": "r²SCAN, with Bader's analysis of the density", "program": "our DFT code", "known_error": "In our tests on over 100 crystals, our DFT code's and VASP's mean charges of an element differed by 0.01 e in the median, and by about 0.3 e at most, in perchlorates, where our DFT code's match a calculation with all the electrons."}, "notes": ["Sites are numbered by element in the order of the structure's list, and are given only where an element's atoms differ by 0.05 e or more.", "A Bader charge is not an oxidation state: in a salt it's usually smaller, and in an alloy it also counts how the atoms share the space.", "Our own script averages the atoms' charges, and gives any maximum of the density on a bond between two like atoms of a non-metal or metalloid to those atoms.", "Electrons between the atoms, as in an electride, count as an atom's unless the density has a maximum there."], "structure": {"cell": {"a": 5.543, "c": 26.908}, "sites": [["Sr", "3a", 0, 0, 0], ["Sr", "6c", 0, 0, 0.1396], ["Pd", "3b", 0, 0, 0.5], ["Pd", "18h", 0.166, 0.834, 0.2495], ["Ag", "6c", 0, 0, 0.3332]], "relaxed_in": "r²SCAN", "starting_structure": "a calculated one from the Alexandria database"}, "values": {"mean_charges_e": {"Sr": 1.37, "Pd": -0.55, "Ag": -0.14}, "charges_of_unlike_sites_e": {"Sr1": 1.44, "Sr2": 1.34, "Pd1": -0.6, "Pd2": -0.54}, "mean_basin_volumes_Å3": {"Sr": 18.1, "Pd": 20.9, "Ag": 18.9}}, "ground_state": {"method": "r²SCAN", "program": "our DFT code", "energy_above_hull_meV_per_atom": 0, "magnetic_order": "none"}, "run_times": {"this_property": ["Our DFT code, r²SCAN single point with Bader charges (12 atoms, 392 k-points): 37 s on 4 vCPUs (AMD EPYC)."]}}